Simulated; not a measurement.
{"formula": "Ni15RhGe4", "space_group": "P4/mmm", "property": "magnetic ground state among collinear orders", "method": {"name": "r²SCAN", "program": "dft", "known_error": "On metals of V to Ni other than oxides and halides in our tests, it told rightly whether a magnet has a net moment or is an antiferromagnet in 82 of 96, made strong magnets' net moments 14% too large on average, and gave moments to 13 of 22 that have no magnetic order. Its competing phases and elements may have used any of our builds. Put on one zero, their energies agreed within 0.13 meV per atom in nine of ten, but about one magnetic run in fifty ended in another state."}, "notes": ["The moments are spins alone, and a site's is that within a sphere whose radius is about 0.4 of its atom's shortest bond.", "A label such as Ni1 counts that element's sites, in the structure's order.", "Moments that are too large can reverse the polarisation's sign, as they do in iron.", "In our tests r²SCAN made most magnetic metals' net moments too large, a few by over half. A weak moment can be several times too large, and even a large one may not be real."], "caution": "Some of these results are doubtful; see the notes after them.", "values": {"magnetic_order": "ferromagnetic", "kind_of_order_is_decided_in_this_method": false, "net_moment_μB_per_formula_unit": 5.23, "magnetisation_T": 0.27, "site_moments_μB": {"Ni1": 0.85, "Ni2": 0.12, "Ni3": 0.32, "Ni4": 0.12, "Ni5": 0.65, "Ni6": 0.03, "Rh": 0.97}, "spin_polarisation_at_fermi_level_percent": -59, "list_of_orders": [{"order": "parallel spins", "energy_meV_per_magnetic_atom": 0}, {"order": "spins opposed in none of the Ni1–Rh pairs at 2.51 Å, none of the Ni5–Ni5 pairs at 2.51 Å, none of the Ni1–Ni1 pairs at 3.55 Å and all of the Ni5–Ni5 pairs at 14.09 Å", "energy_meV_per_magnetic_atom": 1.7}, {"order": "spins opposed in half of the Ni5–Ni5 pairs at 2.51 Å, all of the Ni1–Ni1 pairs at 3.55 Å and none of the Ni5–Ni5 pairs at 14.09 Å (0.4 μB on Ni and no moment on Rh)", "energy_meV_per_magnetic_atom": 49}]}, "structure": {"cell": {"a": 3.549, "c": 17.701}, "sites": [["Ni", "1a", 0, 0, 0], ["Ni", "2e", 0, 0.5, 0.5], ["Ni", "2g", 0, 0, 0.2021], ["Ni", "2g", 0, 0, 0.4006], ["Ni", "4i", 0, 0.5, 0.102], ["Ni", "4i", 0, 0.5, 0.3012], ["Rh", "1c", 0.5, 0.5, 0], ["Ge", "2h", 0.5, 0.5, 0.2023], ["Ge", "2h", 0.5, 0.5, 0.4006]], "relaxed_in": "r²SCAN", "starting_structure": "a calculated one from the Alexandria database"}, "ground_state": {"method": "r²SCAN", "program": "dft", "energy_above_hull_meV_per_atom": 38}, "notes_on_the_results": {"notes": ["By their coarse meshes of k-points, the list's energies can be several meV off.", "The polarisation is averaged over about 0.1 eV, and is negative since it favours the minority spin.", "The magnetic order is undecided, since the lowest states are too close to rank with confidence. One of them has opposed spins and no net moment, and the values are for another.", "This is the lowest state found from 25 collinear starts. The list's distances and energies, per magnetic atom, are from rougher runs with fewer k-points, on the structure relaxed from parallel spins. With the full k-points, and relaxed only where that promised a gain, the best other state lies 1.3 meV per magnetic atom higher. The list leaves out further states, from +50 up. The atoms that count as magnetic here are 1/3 of the Ni and all of the Rh.", "The ground state leaves out spin–orbit coupling, which is strong on Rh, and can change or remove the moments, and with them the order and any gap."]}}